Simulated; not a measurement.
{"material": "amorphous Sn₅₂Ga₂₇In₁₁Zn₁₀ oxide", "nominal_atomic_percent": {"Ga": 9.96, "In": 4.06, "O": 63.1, "Sn": 19.19, "Zn": 3.69}, "how_its_cells_were_made": "The learned potential PET-MAD-S 1.6 cooled 6 melts of about 99 atoms (starting temperature 3100 to 3800 K) at 69 to 84 K/ps, with its pressure corrected to DFT's, to 45% of their starting temperature, and then to 300 K in a few ps. VASP, in r²SCAN+rVV10 without spin, then relaxed each glass's atoms and volume at 0 K. Springs kept the hot anions from pairing. So fast a quench leaves more disorder than a real glass has, and the composition may really crystallise or unmix.", "cells": 6, "density": {"method": "The volume that VASP's r²SCAN+rVV10 gave after the learned potential's quench.", "known_error": "It was 4% from the measured density (root mean square) in 45 oxide glasses and dense films.", "g_per_cm3": 6.25}, "thermal_conductivity": {"method": "Calculated by the harmonic theory of Allen and Feldman, in r²SCAN+rVV10 without spin, by our plane-wave PAW DFT code. That relaxed each cell's atoms again at its volume, to 0.003 eV/Å, and found its force constants by perturbation theory, at 500 eV and Γ. They were interpolated to 4×4×4 wavevectors, with the long-ranged forces of the Born charges. A mode's diffusivity sums its couplings to the others by the heat flux, and we gave that sum's delta function a Gaussian's standard deviation of 1 to 1.1 meV, which is four spacings of the lower half of the modes. The modes have Bose–Einstein statistics, and the structure is frozen at every temperature. Anharmonicity, the long free paths of sound waves, any electrons' heat and a film's interfaces are left out.", "known_error": "It usually reads low, and it failed its check on films. For about 55 bulk oxide glasses at room temperature, it gave a median 0.8 of the measured value, and 0.65 to 1.1 for eight in ten. About a quarter of those were measured as diffusivities, which we multiplied by our own heat capacities. For 19 oxide and nitride films the median was 0.8 too, but that range was 0.5 to 1.6, and it predicted the changes between one laboratory's films no better than assuming none. In–Zn and In–Ga–Zn oxides read 0.45 to 0.75, and no oxide of Hf or Zr could be checked. Other temperatures are nearly unchecked, and the cold values can be much lower still, as Si₃N₄'s was at 100 K.", "numerical_tests": "In tests on three to fourteen oxide cells each, other k-points, a higher cutoff or HSE06 moved the value at 300 K by under 2%. Twice the atoms moved Al₂O₃'s by 2%, and SiO₂'s by −1 ± 8%. VASP's force constants, with our own sum, agreed within 3% in two cells.", "cautions": ["Some of these results are doubtful; see the notes after them."], "at_300_k_w_per_m_k": 0.814, "its_standard_error_over_the_cells": 0.02, "by_cell_at_300_k_w_per_m_k": {"1": 0.73, "2": 0.828, "3": 0.863, "4": 0.799, "5": 0.821, "6": 0.843}, "thermal_diffusivity_at_300_k_mm2_per_s": 0.323, "by_temperature_w_per_m_k": {"100 K": 0.441, "150 K": 0.589, "200 K": 0.691, "250 K": 0.763, "300 K": 0.814, "400 K": 0.877, "500 K": 0.911, "600 K": 0.932}, "notes_on_the_results": {"cautions": ["In cell 6, the Bragg reflections are near or over our limit for a glass, so there may be some crystalline order."]}}, "minimum_thermal_conductivity": {"method": "Cahill and Pohl's formula, for comparison, with the speeds of sound from Voigt's averages of VASP's r²SCAN+rVV10 elastic constants. For those a learned potential proposed how the ions follow a strain.", "known_error": "For about 75 oxides and nitrides, the value at 300 K was a median 1.0 times the measured one, and 0.7 to 1.6 for eight in ten. Such cells' Young's moduli average about a fifth under the measured ones, so the speeds are probably a tenth low.", "longitudinal_and_transverse_speeds_km_per_s": [5.3, 2.74], "at_300_k_w_per_m_k": 0.99, "at_high_temperature_w_per_m_k": 1.1}, "thermodynamics": {"method": "Our harmonic sums over the same r²SCAN+rVV10 modes of our DFT code, at constant volume.", "known_error": "They weren't checked against measurements. They leave out anharmonicity, expansion, the glass transition and the configurational entropy.", "heat_capacity_j_per_g_k": {"100 K": 0.17, "150 K": 0.253, "200 K": 0.318, "250 K": 0.367, "300 K": 0.403, "400 K": 0.449, "500 K": 0.475, "600 K": 0.491}, "vibrational_entropy_at_300_k_j_per_k_and_mole_of_atoms": 20.0, "zero_point_energy_mev_per_atom": 67.8}, "vibrations": {"method": "Our sums over the same harmonic r²SCAN+rVV10 modes and Allen–Feldman diffusivities of our DFT code, with the cells pooled. A participation ratio is 1 where all atoms share a mode's energy equally.", "known_error": "They weren't checked against measurements. In four cells of various glasses, VASP's wavenumbers agreed within about 5 cm⁻¹ (root mean square). So small a cell describes the lowest band poorly, and overstates a localised mode's participation ratio.", "columns": ["per cent of the modes", "their mean diffusivity in mm²/s", "per cent of the conductivity at 300 K", "their mean participation ratio at Γ", "per cent of the infrared intensity at Γ, by the Born charges of every cell"], "by_wavenumber_per_cm": {"0 to 50": [1.4, 1.003, 5.6, 0.15, 0.2], "50 to 100": [7.5, 0.502, 15.1, 0.26, 1.0], "100 to 150": [10.3, 0.433, 17.7, 0.33, 1.7], "150 to 200": [9.9, 0.394, 15.1, 0.38, 4.0], "200 to 250": [9.2, 0.33, 11.2, 0.39, 5.9], "250 to 300": [8.1, 0.263, 7.6, 0.39, 7.7], "300 to 350": [6.8, 0.21, 4.8, 0.34, 8.3], "350 to 400": [5.2, 0.188, 3.1, 0.27, 8.5], "400 to 450": [5.8, 0.213, 3.6, 0.24, 11.7], "450 to 500": [6.2, 0.249, 4.2, 0.26, 13.2], "500 to 550": [6.1, 0.246, 3.7, 0.25, 10.9], "550 to 600": [5.5, 0.232, 2.9, 0.24, 8.8], "600 to 650": [5.1, 0.226, 2.3, 0.21, 7.0], "650 to 700": [4.8, 0.197, 1.7, 0.18, 4.9], "700 to 750": [4.4, 0.144, 1.0, 0.14, 3.6], "750 to 800": [3.0, 0.081, 0.3, 0.08, 2.0], "800 to 850": [0.9, 0.024, 0.0, 0.04, 0.6]}}, "dielectric_response": {"method": "Perturbation theory in r²SCAN+rVV10 by our DFT code, on a shifted 2×2×2 mesh, with the ions' part from the harmonic modes at Γ. One soft mode can dominate that part in a cell, so these are medians over every cell.", "known_error": "These weren't themselves checked against measurements. In 356 oxide cells both constants were a median 2% above those of a method in VASP, whose static constant erred by about 25% against measured oxides. That one was 1.6 to 1.8 times too high for five of nine films with much La or Zr, and only 0.4 to 0.6 of the four highest measured constants, those of Nb₂O₅, SrTa₂O₆, LaLuO₃ and a bismuth borate.", "electronic_dielectric_constant": 4.18, "static_dielectric_constant": 14.9, "mean_born_charges_e": {"Ga": 3.09, "In": 3.33, "O": -2.07, "Sn": 4.05, "Zn": 2.25}}, "run_times": ["r²SCAN+rVV10 relaxation, perturbation theory with a field and Allen–Feldman sums in our DFT code, 6 runs (98 to 100 atoms): 626 to 729 s each on 16 vCPUs (AMD EPYC)."]}